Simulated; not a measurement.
{"formula": "Sr2TiO4", "space_group": "I4/mmm", "property": "the electronic and static permittivities, Born charges and optical vibrations at Γ", "method": {"name": "a repeat of the dielectric response, starting from the crystal as relaxed in r²SCAN", "program": "VASP 6.6.1", "run_in": "r²SCAN", "the_first_calculation_was_run_in": "r²SCAN", "as_run": ["VASP calculated the response to a field from finite fields, and the vibrations at Γ from displacements in r²SCAN, for the crystal as our DFT code relaxed it."], "by_quantity": ["birefringence: r²SCAN, of the electrons alone, at long wavelengths; in size", "refractive index: r²SCAN, of the electrons alone, at long wavelengths"], "the_first_calculation_in_general": "Perturbation theory gives the electronic permittivity and, except in most magnets, the Born charges. Where it can't take the ground state's functional, another stands in. Harmonic vibrations give the ions' part. Against measurements, r²SCAN's electronic permittivity was typically 5% off (HSE06's 2%), at worst 31% high or 66% low, and the top frequency 3%. Across 120 crystals, r²SCAN's static permittivity was typically 4% off below 20, and 21% above. Our DFT code gives the electrons' response and force constants. A repeat uses VASP. Our own scripts take slopes where runs give only forces or Berry phases, impose symmetry and sum rules, find the modes, and apply Gonze and Lee's formulas.", "caveats": ["VASP's response to a field is on a fixed k-mesh, and unlike our DFT code's has no test of its own error."]}, "notes": ["VASP calculated the response to a field from finite fields, and the vibrations at Γ from displacements in r²SCAN, for the crystal as our DFT code relaxed it.", "VASP's response to a field is on a fixed k-mesh, and unlike our DFT code's has no test of its own error. We set its finite fields up to 2.5 times as strong as those from which VASP warns of tunnelling."], "values": {"electronic_permittivity": 4.54, "static_permittivity": 61.9, "refractive_index": 2.131, "birefringence": 0.051, "lowest_optical_vibration_at_Γ_in_cm⁻¹": 117, "highest_vibration_at_Γ_without_the_longitudinal_shift_in_cm⁻¹": 563, "highest_vibration_at_Γ_with_the_longitudinal_shift_in_cm⁻¹": 723}, "structure": {"cell": {"a": 3.889, "c": 12.586}, "sites": [["Sr", "4e", 0, 0, 0.3547], ["Ti", "2a", 0, 0, 0], ["O", "4c", 0, 0.5, 0], ["O", "4e", 0, 0, 0.1578]], "relaxed_in": "r²SCAN", "starting_structure": "a measured one from the Crystallography Open Database"}, "notes_on_the_results": {"notes": ["Electronic permittivity ε∞, with the ions held: 4.62 in the plane of a and b and 4.40 along c, with a mean of 4.54. Well below the gap and above the vibrations, the mean gives a refractive index of 2.131, and the birefringence is 0.051, with the lower index for a field along c.", "Born charges in e, as means over directions: Sr +2.47, Ti +6.25 (principal values +5.11, +6.81 and +6.81), O1 −2.98 (principal values −5.42, −1.99 and −1.52), O2 −2.61 (principal values −3.72, −2.06 and −2.06).", "Static permittivity, with the ions free and the cell held: 83.5 in the plane of a and b and 18.9 along c, with a mean of 61.9. Of the 57.4 that the ions add to the mean, 44.3 comes from the vibration at 133 cm⁻¹ (kinetic energy 79% O and 19% Sr) and 6.47 from that at 186 cm⁻¹ (80% Ti and 19% Sr). The polar vibrations' mean frequency, weighted by what each adds and taken over inverse squares, is 144 cm⁻¹.", "Optical vibrations at Γ, without the longitudinal shift, in cm⁻¹: 117 (×2), 133* (×2), 186* (×2), 204, 214*, 242* (×2), 279 (×2), 313, 346*, 490*, 545* (×2), 563. Those marked * are infrared-active. The lowest one's kinetic energy is 99% Sr, and the highest one's 99% O. With the field that a long polar wave brings, the highest frequency in any direction is 723 cm⁻¹, and that vibration's kinetic energy is 81% O and 17% Ti."]}, "run_times": {"this_calculation": ["VASP, r²SCAN finite-field permittivity and Born charges with their ground state (7 atoms, 7×7×7 k-mesh): 43 min on 16 vCPUs (Intel Xeon).", "VASP, r²SCAN forces in one displaced cell for Γ phonons, 16 runs (7 atoms, 147 k-points): 30 to 99 s each on 16 vCPUs, summing to 15 min.", "Together these used 16 vCPU-hours."]}}